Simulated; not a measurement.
{"formula": "Na2YbCdSb2", "space_group": "Pmc2_1", "property": "Seebeck coefficient against doping and temperature", "of": {"carriers": "electrons"}, "method": {"name": "Boltzmann equation at a constant relaxation time, on r²SCAN's bands with spin–orbit coupling and without rVV10", "program": "The DFT code and BoltzTraP2 26.3.1", "known_error": "In our tests on six undoped semimetals at 300 K, it had the wrong sign in four, and missed the measured coefficients by 9 to 177 μV/K. In later tests with the DFT code on ScAs and WSi₂, whose bands overlap by over 1 eV, it had the right signs, and missed their small coefficients by up to 7 μV/K. In our tests on 18 doped crystals with gaps under 1 eV in r²SCAN, it missed 76 measured coefficients by 24 μV/K in the median, and nine in ten by under 100. Our checks add no k-points between the lines that a note describes, so a value can occasionally be off by several times what they show, above all where many bands cross near an edge, as in a supercell."}, "notes": ["Each mass is that of one parabolic band with as many electrons and the same conductivity or Seebeck coefficient. Those are of the electrons alone, and count the undoped crystal's own among them.", "The values without an axis are for grains of all orientations side by side.", "While one sign of carrier conducts, the coefficient depends on how the relaxation time changes with energy, and not on its length. The second set of values has scattering in proportion to the density of states, which in doped crystals missed measurements by more, nearly always falling short, and sometimes had the wrong sign. Among undoped semimetals it had the measured sign in CoSi, NbP, NbAs, TaAs and ScAs, but on r²SCAN's bands not in Fe₂VAl.", "Doping only moves the Fermi level in the static crystal's bands, which is crude at 10²¹ per cm³. Phonon drag and polarons are left out, and whether the crystal can be so doped or so heated isn't calculated.", "The remaining notes are on the crystal's structure and ground state.", "r²SCAN binds trivalent Yb too weakly, by about 0.6 eV for each Yb atom beyond its usual error, and divalent YbCl₂ by 0.4, in our tests against measurement.", "r²SCAN puts ytterbium's filled 4f states too high, so the real gap may be much wider than r²SCAN's."], "caution": "Some of these results are doubtful; see the notes after them.", "structure": {"cell": {"a": 4.616, "b": 9.124, "c": 7.695}, "sites": [["Na", "2a", 0, 0.1696, 0], ["Na", "2b", 0.5, 0.0773, 0.316], ["Yb", "2a", 0, 0.4441, 0.3753], ["Cd", "2b", 0.5, 0.313, 0.7116], ["Sb", "2a", 0, 0.1573, 0.5961], ["Sb", "2b", 0.5, 0.3811, 0.0911]], "relaxed_in": "r²SCAN+rVV10", "starting_structure": "a calculated one from the Materials Project"}, "values": {"net_doping_per_cm3": [1e+18, 1e+19, 1e+20, 1e+21], "seebeck_coefficient_microvolt_per_K": {"300 K": [-122, -121, -114, -44], "600 K": [-116, -115, -112, -80], "900 K": [-114, -114, -112, -92]}, "seebeck_coefficient_with_scattering_by_density_of_states_microvolt_per_K": {"300 K": [-101, -100, -93, -11], "600 K": [-79, -79, -75, -37], "900 K": [-65, -65, -63, -44]}, "seebeck_coefficient_by_axis_microvolt_per_K": {"a": {"300 K": [-131, -131, -124, -43], "600 K": [-119, -118, -115, -80], "900 K": [-114, -114, -112, -92]}, "b": {"300 K": [-112, -111, -102, -48], "600 K": [-115, -114, -112, -85], "900 K": [-119, -118, -117, -97]}, "c": {"300 K": [-120, -119, -112, -40], "600 K": [-110, -110, -106, -71], "900 K": [-104, -104, -102, -83]}}, "conductivity_over_relaxation_time_1e18_per_ohm_m_s": {"300 K": [7.4, 7.5, 8.9, 44], "600 K": [24, 24, 25, 47], "900 K": [42, 42, 43, 57]}, "conductivity_over_relaxation_time_by_axis_1e18_per_ohm_m_s": {"a": {"300 K": [9.5, 9.6, 11, 64], "600 K": [34, 34, 36, 67], "900 K": [59, 60, 61, 82]}, "b": {"300 K": [8.6, 8.7, 10, 44], "600 K": [25, 25, 26, 48], "900 K": [43, 44, 45, 61]}, "c": {"300 K": [4.2, 4.3, 5.1, 24], "600 K": [13, 13, 14, 25], "900 K": [22, 22, 22, 29]}}, "undoped_seebeck_coefficient_microvolt_per_K": {"300 K": -122, "600 K": -116, "900 K": -114}, "undoped_seebeck_coefficient_with_scattering_by_density_of_states_microvolt_per_K": {"300 K": -101, "600 K": -79, "900 K": -65}, "undoped_seebeck_coefficient_by_axis_microvolt_per_K": {"a": {"300 K": -131, "600 K": -119, "900 K": -114}, "b": {"300 K": -112, "600 K": -115, "900 K": -119}, "c": {"300 K": -120, "600 K": -110, "900 K": -104}}, "undoped_conductivity_over_relaxation_time_1e18_per_ohm_m_s": {"300 K": 7.4, "600 K": 24, "900 K": 41}, "undoped_conductivity_over_relaxation_time_by_axis_1e18_per_ohm_m_s": {"a": {"300 K": 9.4, "600 K": 34, "900 K": 59}, "b": {"300 K": 8.6, "600 K": 25, "900 K": 43}, "c": {"300 K": 4.2, "600 K": 13, "900 K": 22}}, "undoped_carriers_of_each_sign_per_cm3": {"300 K": 1.9e+20, "600 K": 5.5e+20, "900 K": 1e+21}, "fermi_level_above_the_conduction_band_bottom_eV": {"300 K": [0.09, 0.09, 0.1, 0.27], "600 K": [0.17, 0.17, 0.18, 0.27], "900 K": [0.24, 0.24, 0.24, 0.3]}, "conductivity_mass_in_electron_masses": {"300 K": [0.74, 0.74, 0.72, 0.64], "600 K": [0.65, 0.65, 0.65, 0.65], "900 K": [0.68, 0.68, 0.69, 0.71]}, "seebeck_mass_in_electron_masses": {"300 K": [1.6, 1.6, 1.6, 1.5], "600 K": [1.5, 1.5, 1.5, 1.5], "900 K": [1.4, 1.4, 1.4, 1.4]}, "highest_power_factor_over_relaxation_time_1e10_W_per_m_K2_s": {"300 K": 12, "600 K": 32, "900 K": 54}, "doping_at_that_power_factor_per_cm3": {"300 K": 2e+20, "600 K": 5e+19, "900 K": 1e+17}, "seebeck_coefficient_at_that_power_factor_microvolt_per_K": {"300 K": -102, "600 K": -114, "900 K": -114}, "overlap_of_these_bands_eV": 0.03}, "ground_state": {"method": "r²SCAN+rVV10", "program": "dft", "energy_above_hull_meV_per_atom": 0, "magnetic_order": "none"}, "notes_on_the_results": {"notes": ["Those differ slightly, which adds to the error of any difference between the runs, and can by itself fail a check.", "The undoped crystal's own electrons and holes change the coefficient by 10 μV/K or more up to 10²⁰ per cm³ at 300 K, up to 10²⁰ at 600 K and up to 10²¹ at 900 K, and the second set's often at heavier doping and lower temperature too. Those values hang on the overlap, and on giving electrons and holes the same relaxation time. r²SCAN can close a real gap.", "The bands have an overlap of 0.03 eV, against a gap of 0.10 eV without spin–orbit coupling. A narrow gap or an overlap can change much with the method, and these results with it. r²SCAN puts empty f bands too low and filled ones too high, so these results would be unreliable if the narrow f bands of Yb lay near a band edge, which this calculation doesn't tell.", "Within 0.3 eV of their bottom, the conduction bands have minima at the zone-boundary point k = (0.5, 0.5, 0) (one valley), at Γ (one valley, 0.05 eV higher), at a point near k = (0.5, 0.5, 0.31) (2 valleys, 0.26 eV higher), at Γ (one valley, 0.27 eV higher) and further off at other points. Here k is in the reciprocal axes of the conventional cell. Valleys with a barrier of under 15 meV between them count as one. Where two bands cross, the interpolation can make the crossing look like a valley.", "The sums count the calculated bands' states within 1.2 eV of the band edges, with BoltzTraP2's limit on the Fermi function's argument (fd._FD_XMAX) set to 60. For the second set, our script finds the mean squared velocity at each energy in bins of 0.005 meV, on up to eight randomly shifted k-meshes.", "BoltzTraP2 interpolated the bands from 963 k-points that symmetry leaves distinct, and misses further points near the edges by about 1 meV. The crystal's lattice planes lie up to 9.1 Å apart, so each k-point near a band edge was put on a line of 16 across the zone, at right angles to those planes. As a check, the sums were repeated with lines of half as many, and with a Fourier series that is smoother from one line to the next, and on a coarser mesh of the interpolated bands, each time with other random shifts. That changes the given tables of Seebeck coefficients and conductivities by 1% or less, with a coefficient's size taken as at least 86 μV/K and at most 500.", "The undoped values hang on the overlap, and the coefficient above all on the assumption that electrons and holes have the same relaxation time.", "The highest power factor is sought among the dopings of 10¹⁷ to 10²¹ per cm³ that give the coefficient the carriers' own sign, and leave the Fermi level within 0.5 eV of the overlap. At 900 K it is still rising at one of those limits."]}, "run_times": {"this_property": ["r²SCAN single point, 2 runs (12 atoms): 28 s (45 k-points) and 61 s (120 k-points) on 4 vCPUs (AMD EPYC).", "r²SCAN single point with band energies (12 atoms, 72 k-points, bands at 102 k-points): 45 s on 16 vCPUs (AMD EPYC).", "r²SCAN single point with band energies (12 atoms, 72 k-points, bands at 15 k-points): 37 s on 4 vCPUs (AMD EPYC).", "r²SCAN+SOC single point with band energies, 3 runs (12 atoms, 60 k-points): from 56 s (bands at 36 k-points) to 2.5 min (bands at 150 k-points) on 16 vCPUs, summing to 4.8 min.", "r²SCAN+SOC single point with band energies, 4 runs (12 atoms, 60 k-points, bands at 177 k-points): 12 to 16 min each on 16 vCPUs (Intel Xeon), summing to 56 min.", "BoltzTraP2, band interpolation and Boltzmann transport, 4 runs (12 atoms, 32 bands): from 25 s (503 irreducible k-points) to 75 s (963 irreducible k-points) on 4 vCPUs (AMD EPYC), summing to 2.7 min.", "BoltzTraP2, band interpolation and search for valleys (12 atoms, 32 bands, 261 irreducible k-points): 3 s on 4 vCPUs (Intel Xeon).", "Together these used 17 vCPU-hours."]}}